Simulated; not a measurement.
{"formula": "Cs3BaGe2Br9", "space_group": "P-3m1", "property": "effective masses", "method": {"name": "r²SCAN+rVV10 without spin–orbit coupling or phonons, as the bare bands' conductivity masses, averaged over each edge's carriers at 300 K", "program": "The DFT code and BoltzTraP2 26.3.1", "known_error": "In our tests against HSE06 with spin–orbit coupling, r²SCAN's mean masses were 8% off for the electrons of 12 semiconductors and 13% off for the holes of nine, which were mostly too light."}, "notes": ["A carrier's mass is the harmonic mean over directions.", "The distance to the next band is the least at one k-point, among the states within 0.1 eV of the edge.", "The remaining notes are on the crystal's structure and ground state.", "The gap of a halide in r²SCAN+rVV10 is typically 25 to 35% too narrow, by our tests."], "structure": {"cell": {"a": 8.02, "c": 10.193}, "sites": [["Cs", "1a", 0, 0, 0], ["Cs", "2d", "1/3", "2/3", 0.2978], ["Ba", "1b", 0, 0, 0.5], ["Ge", "2d", "1/3", "2/3", 0.847], ["Br", "3e", 0.5, 0, 0], ["Br", "6i", 0.1748, 0.8252, 0.689]], "relaxed_in": "r²SCAN+rVV10", "starting_structure": "a calculated one from the Alexandria database"}, "values": {"electron_mass_mₑ": 0.61, "electron_masses_by_direction_mₑ": {"in the ab plane": 0.55, "along c": 0.8}, "electron_density_of_states_mass_mₑ": 0.76, "effective_density_of_conduction_states_at_300_K_per_cm3": 1.7e+19, "conduction_bottom_at": "Γ", "distance_to_the_next_conduction_band_eV": 0.03, "hole_mass_mₑ": 0.44, "hole_masses_by_direction_mₑ": {"in the ab plane": 0.41, "along c": 0.5}, "hole_density_of_states_mass_mₑ": 0.4, "effective_density_of_valence_states_at_300_K_per_cm3": 6.4e+18, "valence_top_at": "Γ", "distance_to_the_next_valence_band_eV": 1.49}, "ground_state": {"method": "r²SCAN+rVV10", "program": "dft", "energy_above_hull_meV_per_atom": 64, "magnetic_order": "none"}, "run_times": {"this_property": ["r²SCAN+rVV10 single point with band energies, 6 runs (15 atoms, 18 k-points): from 8 s (bands at 17 k-points) to 56 s (bands at 320 k-points) on 16 vCPUs (Intel Xeon), summing to 2.9 min.", "BoltzTraP2, band interpolation and Boltzmann transport (15 atoms, 4 bands, 598 irreducible k-points): 9 s on 4 vCPUs (AMD EPYC).", "Together these used 47 vCPU-minutes."]}}